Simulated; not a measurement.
{"formula": "V6RuGa", "space_group": "Pm-3", "property": "electric field gradients and quadrupole couplings", "method": {"name": "r²SCAN", "program": "dft", "known_error": "In our tests on 74 crystals, 83 quadrupole couplings of various elements lay typically 10% from the measured ones, and within 25% four times in five, though small ones can be far off."}, "notes": ["The gradients are for atoms at rest. Vzz is the tensor's principal value of largest size. A coupling is the size of eQVzz/h, for the isotope's tabulated quadrupole moment Q (Stone, IAEA, INDC(NDS)-0833, 2021)."], "values": {"sites": {"V": {"Vzz_1e21_V_per_m2": -3.71, "asymmetry": 0.36, "Vzz_axis": "along ⟨100⟩", "isotope": "51V", "quadrupole_coupling_size_MHz": 4.67, "highest_NQR_line_MHz": 0.988}, "Ru": {"Vzz_1e21_V_per_m2": 0.0}, "Ga": {"Vzz_1e21_V_per_m2": 0.0}}}, "structure": {"cell": {"a": 4.742}, "sites": [["V", "6f", 0.2462, 0, 0.5], ["Ru", "1a", 0, 0, 0], ["Ga", "1b", 0.5, 0.5, 0.5]], "relaxed_in": "r²SCAN", "starting_structure": "a calculated one, made by putting other elements into a structure from the Materials Project or the Crystallography Open Database and relaxing it with the learned potential PET-OMat"}, "ground_state": {"method": "r²SCAN", "program": "dft", "energy_above_hull_meV_per_atom": 26, "magnetic_order": "none"}, "notes_on_the_results": {"notes": ["By Löwdin's projections, V's d orbitals hold 4.00 electrons, and dxy + dx²−y² − (dxz + dyz)/2 − dz² is +0.12, with z along the axis of Vzz. These counts move charge from anions to cations, so they compare only between sites with like neighbours, and to about 0.03 electron. A positive imbalance makes Vzz more positive, but uneven p orbitals, which aren't counted, often outweigh it."]}, "run_times": {"this_property": ["r²SCAN single point with electric field gradients (8 atoms, 3,456 k-points): 10 s on 16 vCPUs (AMD EPYC).", "r²SCAN single point with electric field gradients (8 atoms, 2,000 k-points): 21 s on 4 vCPUs (AMD EPYC).", "r²SCAN single point (8 atoms, 864 k-points): 16 s on 4 vCPUs (AMD EPYC).", "Together these used 5.1 vCPU-minutes."]}}